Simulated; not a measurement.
{"material": "amorphous Ge₂₈As₂₂Se₃₆Te₁₄", "family": "selector and phase-change alloys", "design": {"base": "Se", "second": "As", "second_percent": 22, "third": "Ge", "third_percent": 28, "fourth": "Te", "fourth_percent": 14}, "nominal_atomic_percent": {"As": 22.0, "Ge": 28.0, "Se": 36.0, "Te": 14.0}, "method": "One cell of this glass, which learned potentials quenched from the melt and DFT then relaxed. One cell's values scatter about the glass's. The melts were cooled under a load, which was chosen to bring six trial glasses near their measured densities. So fast a quench leaves more disorder than a real glass has, and the composition may really crystallise or unmix. VASP then calculated the cells in r²SCAN+rVV10 at one k-point, without spin. A cell counts as relaxed if no force is over 0.15 eV/Å. A learned potential proposes how the ions follow a strain or a field, and directions in which it slides are pinned. That can leave one cell's modulus a fifth too high. The moduli are Voigt's averages, an upper bound. Neighbours are counted within 0.4 Å of the sum of their covalent radii but not across four-membered rings, and their means are over the atoms. The mean bond length averages each kind of bond's median. The formation energy is from the elements' crystals and molecules, whose runs had their own cutoff and k-meshes, with no correction. The electrons' responses are plain r²SCAN's. The spectrum is of independent electrons on a finer mesh, with the empty bands raised by HSE06's shift. Tauc's line is fitted where α is 100,000 to 400,000 per cm. The index is at 1550 nm, from that spectrum alone. The index leaves out the defects' absorption, below the Tauc gap or under 0.25 eV in r²SCAN. A nearly gapless cell's index can be a fifth from the others'.", "check_against_measurements": {"summary": "Against measurements on chalcogenide films and glasses, this method's mean error, and its root-mean-square error in a change, were: density 3% low and 4% (32 cases, and 1 with no value); Young's modulus 14% low and 20% (32 cases); index 7% high and 11% (18 cases); dielectric constant κ 4% high and 24% (8 cases, and 2 with no value); Tauc gap 22% low and 29% (27 cases). Over amorphous materials of all sorts, they were 1% high and 2% for 50 bond lengths, and 1% high and 13% for 53 coordination numbers. Between like materials the Tauc gap did no better than predicting no change. There were too few cases to judge dielectric constant κ. No formation energy or thermal conductivity was compared.", "properties": {"density": {"bar": "met", "least_change_taken_as_resolved": "10%"}, "Young's modulus": {"bar": "missed, with an error in a change of 20%, against a bar of 13% and 44% for predicting no change", "least_change_taken_as_resolved": "22%"}, "refractive index": {"bar": "missed, with an error in a change of 11%, against a bar of 3.5% and 22% for predicting no change", "least_change_taken_as_resolved": "13%"}, "mean bond length": {"bar": "missed, with an error in a change of 2.7% among films, against a bar of 2% and 22% for predicting no change", "least_change_taken_as_resolved": "4%"}, "mean coordination number": {"bar": "missed, with an error in a change of 13% (15% among films), against a bar of 10% and 69% for predicting no change", "least_change_taken_as_resolved": "17%"}}, "failed": {"Tauc gap, between like materials": "an error in a change of 29%, against a bar of 9% and 24% for predicting no change"}}, "atoms_in_the_cell": {"As": 22, "Ge": 28, "Se": 36, "Te": 14}, "density_g_per_cm3": 4.703, "youngs_modulus_gpa": 23.276, "mean_coordination": 2.74, "mean_bond_length_angstrom": 2.482, "formation_energy_ev_per_atom": -0.051, "static_dielectric_constant": 13.943, "refractive_index": 3.223, "tauc_gap_ev": 1.124, "bulk_modulus_gpa": 16.138, "shear_modulus_gpa": 9.239, "electronic_dielectric_constant": 9.429, "hse06_gap_between_levels_at_gamma_ev": 1.188, "failures": [], "structure_from_the_learned_potential": {"cubic_cell_side_angstrom": 14.271, "positions_angstrom": {"As": [[12.804, 3.927, 10.902], [10.114, 3.999, 13.716], [7.624, 7.702, 1.783], [12.789, 13.824, 11.481], [11.877, 5.624, 14.214], [2.112, 9.948, 9.472], [8.862, 11.821, 9.038], [7.706, 12.213, 6.869], [3.851, 2.945, 1.85], [7.855, 0.404, 6.95], [7.714, 9.528, 5.122], [13.546, 1.756, 8.028], [11.147, 7.077, 12.293], [4.251, 2.104, 13.865], [6.255, 8.028, 3.806], [0.557, 13.177, 12.84], [1.397, 1.161, 13.393], [7.418, 6.296, 6.915], [8.685, 7.209, 12.7], [2.545, 13.603, 2.848], [10.485, 4.873, 4.206], [4.132, 4.305, 4.821]], "Ge": [[4.126, 1.144, 5.706], [1.728, 1.817, 2.682], [12.443, 8.354, 9.784], [8.633, 2.548, 2.29], [9.78, 6.381, 6.105], [9.892, 10.725, 14.221], [6.51, 11.517, 9.825], [13.703, 1.667, 10.532], [1.44, 7.159, 4.383], [10.04, 0.468, 5.771], [5.416, 7.807, 0.572], [6.205, 12.811, 13.483], [13.6, 13.641, 7.564], [13.146, 5.717, 6.615], [8.18, 14.038, 0.16], [11.763, 9.143, 13.518], [6.316, 4.847, 12.019], [2.586, 4.977, 1.271], [11.181, 13.225, 4.096], [1.806, 7.407, 7.297], [8.292, 9.14, 11.203], [0.64, 10.199, 0.794], [5.391, 3.589, 8.341], [6.54, 3.081, 13.778], [0.814, 9.226, 11.467], [7.882, 10.107, 1.374], [0.603, 13.142, 4.274], [13.734, 4.317, 13.151]], "Se": [[8.107, 1.565, 12.831], [13.235, 8.522, 0.988], [13.341, 7.549, 5.139], [4.127, 5.165, 7.076], [6.888, 5.827, 4.558], [5.604, 13.233, 11.22], [7.418, 0.535, 2.301], [3.755, 6.922, 2.113], [1.404, 13.242, 6.52], [9.044, 11.256, 12.081], [4.231, 13.359, 4.536], [13.673, 2.198, 0.001], [11.267, 6.117, 8.017], [14.228, 7.094, 11.04], [2.245, 2.531, 5.102], [1.752, 1.744, 11.085], [5.809, 2.615, 4.921], [12.89, 10.371, 11.754], [5.977, 9.404, 10.77], [9.017, 3.009, 4.607], [4.984, 6.693, 12.77], [0.728, 5.251, 7.896], [14.008, 12.46, 0.735], [5.461, 11.803, 7.701], [13.15, 0.433, 3.868], [4.647, 3.971, 10.568], [4.428, 14.04, 0.274], [8.219, 5.704, 10.878], [3.214, 7.846, 9.252], [13.835, 10.974, 4.069], [5.838, 10.587, 0.162], [7.816, 11.276, 3.479], [10.814, 2.867, 11.702], [10.767, 2.489, 1.246], [7.287, 4.303, 1.432], [7.715, 4.104, 7.91]], "Te": [[4.488, 1.138, 8.27], [0.059, 9.442, 7.871], [8.914, 0.972, 9.282], [1.875, 5.305, 13.07], [0.052, 12.584, 9.771], [12.579, 3.611, 5.172], [10.149, 8.631, 4.821], [11.469, 12.383, 6.746], [10.987, 2.278, 7.58], [10.653, 13.171, 0.458], [0.505, 5.141, 2.779], [9.29, 9.226, 8.78], [1.68, 9.806, 3.206], [2.508, 9.701, 13.377]]}}, "structure_relaxed_by_dft": {"cubic_cell_side_angstrom": 14.317, "positions_angstrom": {"As": [[12.775, 4.032, 10.943], [10.139, 4.044, 13.814], [7.919, 7.422, 1.969], [12.894, 13.978, 11.582], [11.912, 5.672, 14.298], [2.125, 10.044, 9.517], [8.93, 11.831, 8.952], [7.782, 12.259, 6.793], [3.958, 2.88, 1.808], [7.842, 0.409, 7.023], [7.802, 9.527, 5.126], [13.483, 1.791, 8.071], [11.211, 7.145, 12.37], [4.224, 2.07, 13.823], [6.351, 7.999, 3.797], [0.68, 13.328, 12.85], [1.425, 1.314, 13.431], [7.432, 6.289, 6.925], [8.728, 7.302, 12.706], [2.525, 13.671, 2.833], [10.543, 4.885, 4.215], [4.07, 4.387, 4.857]], "Ge": [[4.042, 1.181, 5.719], [1.745, 1.857, 2.598], [12.566, 8.398, 9.875], [8.635, 2.512, 2.309], [9.814, 6.351, 6.144], [9.939, 10.715, 14.289], [6.555, 11.699, 9.769], [13.752, 1.778, 10.563], [1.452, 7.087, 4.377], [10.074, 0.605, 5.879], [5.761, 7.481, 0.689], [6.029, 12.58, 13.277], [13.505, 13.726, 7.58], [13.174, 5.625, 6.754], [8.004, 13.899, 0.172], [11.848, 9.207, 13.571], [6.442, 4.786, 12.027], [2.685, 4.921, 1.245], [11.016, 13.496, 3.952], [1.75, 7.3, 7.419], [8.323, 9.265, 11.235], [0.728, 10.349, 0.784], [5.342, 3.647, 8.373], [6.571, 2.963, 13.749], [0.848, 9.345, 11.543], [7.991, 9.818, 1.364], [0.528, 13.258, 4.226], [13.761, 4.387, 13.186]], "Se": [[8.285, 1.518, 13.014], [13.409, 8.613, 0.936], [13.444, 7.452, 5.265], [4.073, 5.227, 7.121], [6.82, 5.771, 4.611], [5.931, 13.609, 11.035], [7.435, 0.498, 2.378], [3.828, 6.929, 2.011], [1.278, 13.435, 6.503], [9.211, 11.323, 12.105], [4.137, 13.417, 4.594], [13.626, 2.2, 14.183], [11.243, 6.143, 8.07], [0.029, 7.189, 11.168], [2.181, 2.55, 5.055], [1.763, 1.838, 11.091], [5.722, 2.659, 4.921], [12.936, 10.443, 11.764], [5.991, 9.669, 10.904], [8.967, 3.101, 4.62], [5.142, 6.613, 12.871], [0.595, 5.195, 8.209], [14.118, 12.58, 0.672], [5.535, 11.793, 7.606], [13.099, 0.44, 3.6], [4.637, 4.194, 10.566], [4.458, 14.076, 0.16], [8.336, 5.75, 10.903], [3.204, 7.932, 9.329], [13.874, 11.04, 4.104], [5.794, 9.888, 0.359], [7.998, 11.155, 3.375], [10.873, 2.865, 11.822], [10.814, 2.588, 1.338], [7.251, 4.207, 1.392], [7.68, 4.095, 7.908]], "Te": [[4.387, 1.232, 8.307], [0.083, 9.491, 7.934], [8.831, 0.921, 9.419], [1.904, 5.293, 13.107], [14.261, 12.659, 9.762], [12.531, 3.552, 5.3], [10.236, 8.617, 4.887], [11.484, 12.446, 6.55], [10.869, 2.328, 7.865], [10.577, 13.182, 0.562], [0.539, 5.185, 2.701], [9.288, 9.211, 8.796], [1.675, 9.928, 3.215], [2.593, 9.881, 13.408]]}}, "run_times": ["melt and quench on a learned NEP in LAMMPS, and an anneal on PET-MAD-S 1.6, 6 runs (100 atoms): 1,270 to 1,342 s each on 4 vCPUs (AMD EPYC).", "r²SCAN+rVV10 relaxation in VASP, 6 runs (100 atoms): 810 to 2,263 s each on 16 vCPUs (AMD EPYC).", "r²SCAN response to a field in VASP, 4 runs (100 atoms): 1,163 to 3,202 s each on 16 vCPUs (AMD EPYC, Intel Xeon).", "r²SCAN+rVV10 force constants in VASP, 4 runs (100 atoms): 345 to 596 s each on 16 vCPUs (AMD EPYC, Intel Xeon).", "r²SCAN+rVV10 elastic constants in VASP, 6 runs (100 atoms): 570 to 1,208 s each on 16 vCPUs (AMD EPYC, Intel Xeon).", "HSE06 levels in VASP, 4 runs (100 atoms): 170 to 384 s each on 16 vCPUs (AMD EPYC, Intel Xeon).", "r²SCAN optical spectrum in VASP, 4 runs (100 atoms): 355 to 652 s each on 16 vCPUs (AMD EPYC, Intel Xeon)."]}